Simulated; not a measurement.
{"material": "amorphous Si₂₃Ag₂₀S₅₇", "nominal_atomic_percent": {"Ag": 20.0, "S": 57.0, "Si": 23.0}, "how_its_cells_were_made": "The learned potential PET-MAD-S 1.6 cooled 6 melts of about 100 atoms (starting temperature 1700 to 1900 K) at 18 to 21 K/ps, under 1 GPa and with its pressure corrected to DFT's, to 45% of their starting temperature, and then to 300 K in a few ps. VASP, in r²SCAN+rVV10 without spin, then relaxed each glass's atoms and volume at 0 K. The melts were cooled under a load, which was chosen to bring six trial glasses near their measured densities. So fast a quench leaves more disorder than a real glass has, and the composition may really crystallise or unmix.", "cell": "Number 4 of 6. One cell's values scatter about the glass's.", "atoms_in_the_cell": {"Ag": 20, "S": 57, "Si": 23}, "structure": {"method": "A learned potential's quench, last relaxed in r²SCAN+rVV10 by our DFT code.", "cubic_cell_side_angstrom": 13.043, "positions_angstrom": {"Ag": [[5.9, 12.41, 3.73], [9.13, 7.43, 3.43], [6.98, 8.17, 8.8], [5.84, 9.81, 5.01], [8.8, 2.57, 9.79], [1.43, 0.08, 4.7], [2.49, 12.9, 0.21], [3.51, 6.71, 8.07], [11.32, 3.13, 6.54], [5.62, 0.22, 10.16], [9.71, 3.93, 2.53], [0.63, 3.93, 7.98], [9.42, 9.31, 7.41], [0.16, 10.1, 2.98], [2.15, 0.06, 9.26], [3.63, 10.52, 9.29], [11.2, 0.22, 7.93], [11.53, 6.78, 12.19], [11.25, 9.15, 0.79], [3.91, 3.96, 9.21]], "S": [[8.57, 0.78, 2.12], [1.04, 12.32, 2.3], [8.77, 0.32, 8.54], [11.6, 8.08, 2.94], [10.7, 1.62, 11.51], [11.11, 7.23, 7.14], [8.07, 8.19, 12.61], [5.44, 9.88, 1.14], [6.4, 5.53, 11.51], [12.67, 5.11, 3.87], [0.75, 12.73, 11.29], [11.24, 12.51, 3.98], [8.04, 12.41, 5.18], [10.59, 4.7, 0.23], [9.76, 4.15, 8.1], [7.93, 5.75, 1.9], [2.24, 9.34, 12.96], [0.85, 9.18, 5.44], [3.72, 10.64, 4.12], [8.58, 10.3, 2.27], [6.21, 2.61, 9.84], [7.9, 5.08, 5.28], [12.46, 5.89, 9.81], [5.96, 6.26, 7.75], [4.01, 9.18, 7.27], [2.18, 2.82, 2.5], [12.95, 1.7, 8.74], [7.3, 2.58, 0.06], [9.55, 2.59, 4.7], [11.26, 11.02, 6.94], [2.07, 7.64, 3.08], [11.19, 11.97, 0.53], [4.98, 8.47, 10.91], [2.92, 5.76, 10.53], [0.59, 9.12, 8.88], [5.74, 3.27, 3.03], [0.24, 2.24, 5.36], [3.2, 1.98, 8.0], [11.95, 2.16, 1.86], [1.7, 11.82, 6.97], [11.25, 9.18, 11.37], [6.57, 2.36, 6.55], [7.96, 11.79, 12.44], [5.3, 6.71, 4.19], [1.34, 6.09, 7.03], [4.09, 11.69, 11.4], [4.09, 3.06, 12.71], [0.51, 3.14, 11.93], [3.96, 0.94, 4.82], [8.33, 10.03, 9.57], [5.57, 12.44, 7.46], [0.66, 6.25, 0.57], [4.23, 6.5, 0.73], [9.05, 6.65, 10.09], [3.04, 4.41, 5.14], [7.87, 8.54, 5.5], [4.79, 0.29, 1.56]], "Si": [[4.27, 9.82, 12.39], [9.15, 12.04, 1.15], [2.76, 10.15, 5.9], [5.45, 2.15, 1.02], [6.75, 5.33, 3.51], [12.13, 0.04, 2.1], [13.03, 7.2, 8.17], [7.43, 0.45, 6.98], [6.7, 6.76, 5.85], [2.39, 7.47, 0.97], [9.45, 0.63, 4.07], [1.19, 3.69, 4.22], [11.66, 2.97, 12.89], [5.94, 3.47, 11.71], [0.17, 6.74, 2.62], [7.45, 9.99, 0.45], [4.51, 6.48, 11.65], [10.56, 5.94, 8.78], [3.78, 2.89, 3.89], [12.78, 1.47, 10.85], [4.75, 1.29, 6.82], [0.13, 10.3, 7.12], [9.29, 8.69, 10.87]]}}, "density": {"method": "The volume that VASP's r²SCAN+rVV10 gave after the learned potential's quench.", "known_error": "It was about 4% under the measured density in 32 chalcogenide glasses and films.", "g_per_cm3": 3.47}, "thermal_conductivity": {"method": "Calculated by the harmonic theory of Allen and Feldman, in r²SCAN+rVV10 without spin, by our plane-wave PAW DFT code. That relaxed the cell's atoms again at its volume, to 0.003 eV/Å, and found its force constants by perturbation theory, at 420 eV and Γ. They were interpolated to 4×4×4 wavevectors. The long-ranged forces of the Born charges are left out in this cell, where the filled and empty levels at that k-point, which may be a defect's, lie within 0.5 eV, and the levels there are smeared by 0.05 eV. A mode's diffusivity sums its couplings to the others by the heat flux, and we gave that sum's delta function a Gaussian's standard deviation of 0.66 meV, which is four spacings of the lower half of the modes. The modes have Bose–Einstein statistics, and the structure is frozen at every temperature. Anharmonicity, the long free paths of sound waves, any electrons' heat and a film's interfaces are left out.", "known_error": "It usually reads low, and it failed its check on changes. For about 35 chalcogenide glasses and films at room temperature, it gave a median of about 0.75 of the measured value, and 0.6 to 1.15 for eight in ten. Most bulk selenides read about 0.7, as did Ge₂Sb₂Te₅, the best-measured film, while one laboratory's films and two Te-rich glasses mostly read high. It followed the changes among bulk Ge–Ga–Se glasses, but among like tellurides it did worse than assuming none. Other temperatures are unchecked, and many such glasses soften or crystallise below 600 K.", "at_300_k_w_per_m_k": 0.232, "along_x_y_and_z_at_300_k_w_per_m_k": [0.228, 0.236, 0.233], "by_temperature_w_per_m_k": {"100 K": 0.179, "150 K": 0.206, "200 K": 0.219, "250 K": 0.227, "300 K": 0.232, "400 K": 0.238, "500 K": 0.241, "600 K": 0.242}}, "run_times": ["r²SCAN+rVV10 relaxation, perturbation theory and Allen–Feldman sums in our DFT code (100 atoms): 552 s on 16 vCPUs (AMD EPYC)."]}